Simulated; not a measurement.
{"formula": "Sr3TaO6", "space_group": "C2/m", "property": "magnetic ground state among collinear orders", "method": {"name": "r²SCAN", "program": "dft", "known_error": "On oxides and halides that come out as metals without a U in our tests, it told rightly whether a magnet has a net moment or is an antiferromagnet in 25 of 44, and gave moments to 32 of 38 that have no magnetic order. Its competing phases and elements may have used one too. Put on one zero, their energies agreed within 0.13 meV per atom in nine of ten, but about one magnetic run in fifty ended in another state."}, "notes": ["The moments are spins alone, and a site's is that within a sphere whose radius is about 0.4 of its atom's shortest bond.", "A label such as O1 counts that element's sites, in the structure's order.", "The values with spin–orbit coupling rest on a further run, with no atom moved and the spins started along c. All the others leave it out.", "r²SCAN can give a metal moments that are too large, or that the real one lacks, and can choose the wrong order."], "caution": "Some of these results are doubtful; see the notes after them.", "values": {"magnetic_order": "ferromagnetic", "kind_of_order_is_decided_in_this_method": true, "net_moment_μB_per_formula_unit": 1.0, "magnetisation_T": 0.075, "site_moments_μB": {"O1": 0.25, "O2": 0.12}, "spin_polarisation_at_fermi_level_percent": -100, "whole_band_gap_of_the_insulating_spin_eV": 5.04, "with_spin_orbit": {"sizes_of_spin_moments_μB": {"O": {"from": 0.12, "to": 0.25}}, "net_spin_moment_μB_per_formula_unit": 1.0}, "without_it_on_the_same_k_points": {"sizes_of_spin_moments_μB": {"O": {"from": 0.12, "to": 0.25}}, "net_spin_moment_μB_per_formula_unit": 1.0}, "list_of_orders": [{"order": "parallel spins", "energy_meV_per_magnetic_atom": 0}, {"order": "spins opposed in none of the O1–O1 pairs at 3.45 Å, all at 5.04 Å and all at 5.74 Å", "energy_meV_per_magnetic_atom": 9.4}, {"order": "spins opposed in half of the O1–O1 pairs at 3.45 Å, none at 5.04 Å and all at 5.74 Å", "energy_meV_per_magnetic_atom": 10.9}, {"order": "spins opposed in half of the O1–O1 pairs at 3.45 Å, none at 5.04 Å and none at 5.74 Å", "energy_meV_per_magnetic_atom": 13.2}, {"order": "spins opposed in all of the O1–O1 pairs at 3.45 Å, none at 5.04 Å and none at 5.74 Å", "energy_meV_per_magnetic_atom": 16.0}]}, "structure": {"cell": {"a": 10.259, "b": 6.016, "c": 6.008, "beta": 123.45}, "sites": [["Sr", "2a", 0, 0, 0], ["Sr", "4i", 0.245, 0, 0.7157], ["Ta", "2d", 0, 0.5, 0.5], ["O", "4i", 0.2853, 0, 0.1649], ["O", "8j", 0.0692, 0.2694, 0.3501]], "relaxed_in": "r²SCAN", "starting_structure": "a calculated one from the Alexandria database"}, "ground_state": {"method": "r²SCAN", "program": "dft", "energy_above_hull_meV_per_atom": 104}, "notes_on_the_results": {"notes": ["By their coarse meshes of k-points, the list's energies can be several meV off.", "The polarisation is averaged over about 0.1 eV, and is negative since it favours the minority spin.", "This is the lowest state found from 14 collinear starts. The list's distances and energies, per magnetic atom, are from rougher runs with fewer k-points, on the structure relaxed from parallel spins. With the two compared states relaxed and with the full k-points, the best other state lies 9.1 meV per magnetic atom higher. The list leaves out further states, from +14.6 up. The atoms that count as magnetic here are 1/3 of the O.", "It is a half-metal, with its gap in the majority spin. The crystal's carriers and moments are those of holes in its anions' p bands. A functional without exact exchange spreads such holes too far, and so can a hybrid on the same symmetric structure. A real crystal would probably trap them, on single anions or in bonds between two, and not be a magnetic metal."]}}